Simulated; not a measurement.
{"material": "amorphous SiO₂/largely crystalline HfO₂ with an oxide layer of 75% Li and 25% Ca", "family": "dipole layers between amorphous silica and largely crystalline hafnia", "design": {"dopant": "Li", "codopant": "Ca", "share": 25}, "added_cations_1e14_per_cm2": {"Ca": 1.81, "Li": 5.44}, "method": "Learned potentials made this structure. NEP89 quenched the two films, and PET-MAD relaxed them, and then, with every mass set to 25 u, melted the middle of the stack at 5000 K, held it at 3200 K for 4.5 ps, cooled it to 1400 K in 9 ps and then to 100 K, and relaxed it. r²SCAN at 500 eV (PAW, Γ point, dipole correction) then relaxed it for up to 12 steps, towards 0.12 eV/Å. Atoms tagged 0 stayed where the potentials put them, and those tagged 2 moved as one body. The undoped stacks' and crystalline oxides' values were calculated beforehand in the DFT code, with the same PAW files. A threshold shift is the vacuum step of a blank, which is the same stack with a layer of HfO₂, less this stack's.", "check_against_measurements": "This method missed its check: for six elements, differences between mean shifts were 0.32 V off, where 0.25 was allowed and predicting no change gives 0.44. That supports a large change's direction, and not its size. The other quantities are unchecked. No measured shift was compared for Ca. No measured shift was compared for Li.", "limits": "There is no silicon channel, gate metal or fixed charge, and the layer was put at the interface by hand. The potentials have no explicit long-range electrostatics. PET-MAD's energies favour large dipoles more than r²SCAN's do, so it probably exaggerates differences between layers. The slab's free faces can set its gap. The melt's height is fixed by an assumed volume for each oxide, which the added thickness mostly repeats.", "note": "This is one small glass. Its step scatters from glass to glass by 0.6 to 1.2 V, depending on the layer, so only the mean of many is a prediction. A state's shares are as the DFT code divides it among the atoms, and another division would give other shares.", "zero_of_the_shifts": "The blank only adds HfO₂ to HfO₂, which should shift nothing, yet its vacuum step lies 0.26 ± 0.05 V from that of the stack with no layer, for an unknown cause. So the zero of these shifts is unsure by about that much, and those from the blank were mostly more negative than the measured ones.", "threshold_shift_of_all_cells_V": {"mean": -0.872, "standard_error": 0.086, "cells": 127, "mean_from_the_stack_with_no_layer": -0.613}, "r2SCAN": {"vacuum_step_hafnia_less_silica_eV": -1.286, "slab_gap_eV": 3.91, "highest_filled_state_shares": {"O": 0.92, "Si": 0.02, "Hf": 0.0, "Ca": 0.0, "Li": 0.05}, "lowest_empty_state_shares": {"O": 0.41, "Si": 0.0, "Hf": 0.59, "Ca": 0.0, "Li": 0.0}, "threshold_shift_V": -0.11, "largest_force_left_eV_per_angstrom": 0.082, "dopants": {"Ca": {"effective_coordination_number": 4.33, "oxygen_bond_angstrom": 2.346, "share_of_its_oxygens_on_Si": 0.78, "share_of_its_oxygens_on_Hf": 0.33}, "Li": {"effective_coordination_number": 3.05, "oxygen_bond_angstrom": 2.004, "share_of_its_oxygens_on_Si": 0.59, "share_of_its_oxygens_on_Hf": 0.47}}, "Si_O_Si_bridges": 41, "oxygens_on_one_Si": 14, "O_O_bonds": 0}, "structure_from_the_learned_potentials": {"cell_angstrom": [10.5, 10.5, 28.0], "elements": "O O Si O Si O O O O O Si Si O O O O O O O Si O O Si O O O O O Si O O O O Si O Si O Si O O Si O O O Si O O O Si O Si Si Si Si Si O O O O O O O O O Si Si Si Si O Si O Si O O O Hf O O O O O O O Hf Hf O O O O O Hf Hf O O O O O O Hf Hf O O Hf O Hf O O Hf Hf O Hf Hf O O Hf O Hf O O Hf O O O O O O Hf O Hf O O Hf O O O Hf O Hf Hf O O Hf Hf O Ca Li O Li Ca Li Li O O Li O Li O", "tags": "1110110010000111110001001100101010111010100110110100000000110000011111112122121211122221112122111121111112211221122212222121222211221112112221121111111111111", "positions_angstrom": [[2.973, 2.565, 13.261], [10.227, 4.731, 9.655], [2.435, 0.237, 9.572], [2.556, 7.418, 8.841], [2.129, 1.695, 12.202], [8.944, 3.115, 13.239], [2.048, 0.667, 8.014], [3.734, 3.728, 6.081], [1.308, 9.631, 9.955], [0.396, 8.59, 7.797], [4.088, 7.032, 8.491], [5.14, 9.681, 6.962], [4.251, 5.845, 7.404], [1.806, 0.226, 12.829], [4.532, 8.355, 12.139], [0.738, 2.594, 12.106], [0.375, 7.262, 10.146], [10.231, 5.654, 12.142], [7.866, 5.01, 7.692], [4.957, 4.532, 6.765], [5.914, 10.472, 8.164], [8.324, 10.41, 9.419], [1.022, 4.642, 8.655], [4.654, 8.32, 7.701], [6.545, 1.436, 10.399], [6.264, 9.054, 10.375], [7.579, 8.41, 7.992], [7.849, 2.363, 8.431], [9.702, 2.1, 12.254], [9.134, 9.117, 5.92], [9.73, 0.583, 12.866], [1.551, 3.405, 7.743], [6.942, 4.192, 10.116], [1.189, 8.236, 9.145], [4.709, 0.482, 11.854], [9.848, 6.061, 10.632], [2.726, 6.003, 11.958], [7.139, 3.821, 8.511], [4.361, 4.148, 10.926], [9.204, 5.132, 5.549], [3.397, 5.414, 10.645], [6.347, 9.361, 5.887], [3.873, 10.435, 6.289], [2.333, 4.945, 9.541], [4.744, 9.51, 11.108], [7.524, 7.031, 5.806], [6.22, 5.538, 12.274], [2.451, 1.487, 10.599], [2.306, 0.413, 6.431], [3.797, 9.859, 9.806], [7.704, 5.474, 6.143], [7.001, 9.549, 8.987], [0.225, 5.644, 5.936], [2.143, 3.384, 6.201], [7.676, 8.526, 6.367], [5.615, 3.677, 7.982], [6.231, 4.824, 5.737], [2.024, 1.841, 5.697], [4.58, 6.46, 9.924], [9.098, 2.048, 10.765], [0.423, 7.21, 5.48], [0.58, 5.734, 7.53], [1.295, 9.807, 5.765], [1.266, 4.502, 5.372], [0.193, 8.676, 6.205], [5.904, 4.213, 11.416], [8.781, 5.21, 17.684], [8.014, 1.471, 9.755], [8.368, 6.68, 10.747], [6.044, 1.379, 11.93], [6.006, 2.915, 12.398], [0.445, 10.059, 13.416], [9.354, 6.893, 20.794], [4.622, 10.344, 14.986], [7.604, 9.645, 22.567], [5.856, 8.356, 22.187], [0.355, 10.07, 15.022], [2.358, 4.373, 20.604], [8.149, 4.64, 16.211], [4.108, 1.963, 22.626], [5.533, 5.384, 16.963], [2.171, 1.41, 16.064], [9.689, 9.456, 17.292], [9.36, 3.114, 22.192], [0.605, 0.529, 21.093], [5.862, 4.364, 20.607], [0.61, 1.963, 22.621], [7.033, 0.533, 12.862], [9.614, 1.73, 16.607], [7.299, 8.207, 18.658], [9.354, 8.357, 22.186], [9.392, 8.2, 18.687], [4.101, 9.647, 22.561], [7.605, 7.205, 22.614], [0.631, 3.66, 14.828], [3.978, 6.149, 18.985], [4.37, 0.474, 18.838], [4.811, 8.374, 18.019], [7.606, 5.774, 21.087], [6.123, 9.95, 18.541], [7.688, 9.162, 14.645], [9.443, 6.641, 17.417], [5.888, 6.701, 18.479], [2.367, 9.789, 17.471], [2.609, 8.143, 18.592], [4.103, 7.207, 22.613], [4.106, 4.402, 22.559], [3.949, 0.585, 16.698], [9.242, 3.169, 15.238], [0.601, 9.648, 22.558], [4.104, 5.776, 21.087], [9.077, 2.129, 18.569], [9.78, 4.004, 18.079], [7.61, 1.961, 22.628], [4.106, 0.529, 21.099], [0.607, 4.404, 22.555], [2.554, 3.196, 15.167], [5.86, 9.615, 20.609], [2.356, 6.895, 20.789], [5.86, 3.111, 22.194], [2.358, 1.643, 20.805], [4.476, 2.569, 16.265], [5.855, 6.889, 20.797], [0.398, 1.105, 18.856], [2.353, 9.619, 20.604], [9.358, 4.368, 20.604], [2.359, 3.115, 22.19], [5.859, 1.64, 20.812], [6.575, 0.214, 14.863], [7.271, 2.269, 15.211], [9.356, 1.643, 20.808], [7.607, 0.526, 21.1], [0.75, 7.822, 19.198], [2.322, 7.071, 17.011], [6.14, 0.44, 16.862], [2.355, 8.359, 22.183], [3.455, 5.054, 15.004], [6.294, 3.382, 16.573], [0.605, 5.778, 21.082], [7.61, 4.401, 22.562], [9.35, 9.618, 20.607], [0.66, 0.284, 16.906], [3.392, 5.466, 16.958], [0.606, 7.208, 22.609], [4.386, 6.545, 13.355], [0.895, 4.438, 12.819], [2.316, 3.927, 17.238], [9.326, 8.867, 15.5], [8.304, 9.06, 12.398], [8.258, 5.461, 12.38], [1.905, 3.222, 18.922], [7.63, 5.582, 18.847], [7.796, 0.519, 19.064], [6.519, 6.783, 10.705], [0.005, 8.632, 12.872], [1.021, 7.161, 12.194], [7.233, 2.886, 18.134]]}, "structure_after_r2SCAN": {"cell_angstrom": [10.5, 10.5, 28.0], "elements": "O O Si O Si O O O O O Si Si O O O O O O O Si O O Si O O O O O Si O O O O Si O Si O Si O O Si O O O Si O O O Si O Si Si Si Si Si O O O O O O O O O Si Si Si Si O Si O Si O O O Hf O O O O O O O Hf Hf O O O O O Hf Hf O O O O O O Hf Hf O O Hf O Hf O O Hf Hf O Hf Hf O O Hf O Hf O O Hf O O O O O O Hf O Hf O O Hf O O O Hf O Hf Hf O O Hf Hf O Ca Li O Li Ca Li Li O O Li O Li O", "tags": "1110110010000111110001001100101010111010100110110100000000110000011111112122121211122221112122111121111112211221122212222121222211221112112221121111111111111", "positions_angstrom": [[3.314, 2.471, 13.121], [10.226, 4.733, 9.656], [2.517, 0.202, 9.534], [2.556, 7.418, 8.841], [2.422, 1.669, 12.061], [9.33, 3.042, 13.211], [2.048, 0.667, 8.014], [3.734, 3.728, 6.081], [1.345, 9.642, 9.94], [0.396, 8.59, 7.797], [4.088, 7.032, 8.491], [5.14, 9.681, 6.962], [4.251, 5.845, 7.404], [2.119, 0.168, 12.609], [4.545, 8.272, 12.103], [1.015, 2.544, 11.976], [0.389, 7.258, 10.143], [10.359, 5.604, 12.15], [7.866, 5.01, 7.692], [4.957, 4.532, 6.765], [5.914, 10.472, 8.164], [8.356, 10.39, 9.39], [1.022, 4.642, 8.655], [4.654, 8.32, 7.701], [6.644, 1.425, 10.391], [6.302, 9.005, 10.36], [7.579, 8.41, 7.992], [7.849, 2.363, 8.431], [9.982, 2.036, 12.15], [9.134, 9.117, 5.92], [10.045, 0.507, 12.738], [1.551, 3.405, 7.743], [7.001, 4.192, 10.116], [1.189, 8.236, 9.145], [4.867, 0.404, 11.866], [9.907, 6.041, 10.672], [2.836, 5.862, 11.998], [7.139, 3.821, 8.511], [4.452, 4.068, 10.882], [9.204, 5.132, 5.549], [3.469, 5.333, 10.635], [6.347, 9.361, 5.887], [3.873, 10.435, 6.289], [2.337, 4.925, 9.562], [4.803, 9.446, 11.107], [7.524, 7.031, 5.806], [6.286, 5.468, 12.284], [2.694, 1.512, 10.454], [2.306, 0.413, 6.431], [3.845, 9.786, 9.813], [7.704, 5.474, 6.143], [7.001, 9.549, 8.987], [0.225, 5.644, 5.936], [2.143, 3.384, 6.201], [7.676, 8.526, 6.367], [5.615, 3.677, 7.982], [6.231, 4.824, 5.737], [2.024, 1.841, 5.697], [4.594, 6.418, 9.906], [9.255, 2.003, 10.708], [0.423, 7.21, 5.48], [0.58, 5.734, 7.53], [1.295, 9.807, 5.765], [1.266, 4.502, 5.372], [0.193, 8.676, 6.205], [5.979, 4.141, 11.428], [9.45, 4.971, 17.543], [8.105, 1.462, 9.736], [8.451, 6.718, 10.876], [6.205, 1.296, 11.932], [6.153, 2.84, 12.407], [0.792, 9.998, 13.249], [10.099, 6.603, 20.659], [5.206, 10.096, 14.929], [8.35, 9.356, 22.433], [6.602, 8.067, 22.053], [0.838, 10.014, 14.849], [3.104, 4.083, 20.47], [8.732, 4.424, 16.114], [4.854, 1.673, 22.492], [6.201, 5.096, 16.877], [2.803, 1.193, 15.937], [10.422, 9.158, 17.14], [10.106, 2.824, 22.057], [1.351, 0.239, 20.959], [6.608, 4.075, 20.473], [1.355, 1.673, 22.486], [7.28, 0.433, 12.752], [10.22, 1.471, 16.523], [8.02, 7.957, 18.513], [10.1, 8.068, 22.052], [10.12, 7.926, 18.542], [4.847, 9.357, 22.427], [8.351, 6.915, 22.48], [1.154, 3.476, 14.746], [4.709, 5.889, 18.875], [5.048, 0.168, 18.757], [5.526, 8.121, 17.87], [8.351, 5.484, 20.953], [6.834, 9.692, 18.407], [8.244, 8.996, 14.469], [10.135, 6.383, 17.257], [6.597, 6.457, 18.345], [3.009, 9.556, 17.33], [3.319, 7.934, 18.44], [4.849, 6.917, 22.479], [4.852, 4.112, 22.425], [4.572, 0.37, 16.624], [9.793, 2.948, 15.183], [1.347, 9.358, 22.424], [4.85, 5.486, 20.953], [9.77, 1.898, 18.472], [10.44, 3.752, 17.888], [8.356, 1.671, 22.494], [4.852, 0.239, 20.965], [1.353, 4.114, 22.421], [3.063, 3.012, 15.07], [6.605, 9.326, 20.475], [3.102, 6.606, 20.655], [6.606, 2.821, 22.06], [3.104, 1.353, 20.671], [5.08, 2.361, 16.221], [6.601, 6.6, 20.663], [1.133, 0.894, 18.711], [3.099, 9.329, 20.469], [10.104, 4.078, 20.47], [3.104, 2.825, 22.055], [6.605, 1.35, 20.678], [7.142, 0.03, 14.755], [7.877, 2.023, 15.159], [10.102, 1.354, 20.673], [8.353, 0.236, 20.966], [1.48, 7.505, 19.058], [3.093, 6.839, 16.868], [6.762, 0.251, 16.772], [3.1, 8.069, 22.049], [4.023, 4.813, 14.946], [6.911, 3.104, 16.542], [1.351, 5.488, 20.948], [8.356, 4.112, 22.428], [10.096, 9.329, 20.473], [1.296, 0.072, 16.754], [4.061, 5.166, 16.91], [1.352, 6.918, 22.475], [4.5, 6.502, 13.387], [1.121, 4.385, 12.78], [2.905, 3.681, 17.175], [9.913, 8.692, 15.311], [8.685, 8.906, 12.18], [8.354, 5.406, 12.492], [2.607, 2.789, 18.813], [8.342, 5.34, 18.73], [8.524, 0.242, 18.925], [6.573, 6.733, 10.74], [0.346, 8.559, 12.752], [1.242, 7.035, 12.151], [7.919, 2.644, 18.077]]}, "run_times": ["melt and quench of 2 cells with the learned potential PET-MAD, 64 runs (157 atoms): 1,968 to 5,883 s each on 4 vCPUs (AMD EPYC, Intel Xeon).", "r²SCAN relaxation, 127 runs (157 atoms): 94 to 970 s each on 16 vCPUs (AMD EPYC, Intel Xeon).", "HSE06 single point, 4 runs (157 atoms): 369 to 795 s each on 16 vCPUs (AMD EPYC, Intel Xeon)."]}